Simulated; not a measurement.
{"formula": "MgCr2O4", "space_group": "Fd-3m", "property": "relaxed structure and ground state", "method": {"name": "PBE", "program": "VASP 6.6.1", "in_general": "The crystal is relaxed with density functional theory in VASP, a plane-wave PAW code, using PBE, a GGA functional, with spin. DFT starts from a learned potential's guess (PET-MAD or PET-OMat) where that lies near the starting structure, and from the starting structure too where the guess goes far. A few collinear magnetic orders are tried wherever a moment survives, and the relaxation keeps the starting symmetry unless such an order lowers it. All this is at 0 K, for perfectly ordered crystals, without zero-point energy, spin–orbit coupling, a Hubbard U or long-range dispersion forces. VASP gives the energies, forces and stresses, and our own optimiser moves the atoms and the cell, with the stress corrected for the finite cutoff."}, "structure": {"origin_choice": 2, "cell": {"a": 8.39}, "sites": [["Mg", "8a", 0.125, 0.125, 0.125], ["Cr", "16d", 0.5, 0.5, 0.5], ["O", "32e", 0.2611, 0.2611, 0.2611]], "relaxed_in": "PBE", "starting_structure": "a measured one from the Crystallography Open Database", "before_relaxation": {"space_group": "Fd-3m", "origin_choice": 2, "cell": {"a": 8.327}, "sites": [["Mg", "8a", 0.125, 0.125, 0.125], ["Cr", "16d", 0.5, 0.5, 0.5], ["O", "32e", 0.2589, 0.2589, 0.2589]]}}, "values": {"volume_Å3_per_atom": 10.55, "density_g_per_cm3": 4.33, "formation_energy_eV_per_atom": -2.222, "band_gap_eV": 1.78, "least_direct_gap_eV": 1.78, "magnetic_order": "antiferromagnetic", "net_spin_moment_μB_per_formula_unit": 0.0, "largest_atomic_spin_moment_μB": 2.35}, "measured": ["Measured at an unlisted temperature: a = 8.329 Å (Tarantino et al., IUCrJ, 2016; COD 1543900). The relaxed volume is 2.2% larger. In the measured cell, the relaxed fractional coordinates put every atom within 0.01 Å of its measured place.", "The calculation began from the structure of COD 1533115 (Ehrenberg et al., Powder Diffraction 17, 230, 2002)."], "notes_on_the_results": {"notes": ["Relaxed MgCr₂O₄: space group Fd-3m, 14 atoms in the primitive cell, 10.55 Å³ per atom, 4.33 g/cm³", "Neighbours: Mg has 4 O at 1.98 Å [MgO₄ tetrahedron]. Cr has 6 O at 2.01 Å [CrO₆ octahedron, angles 85 to 95°]. O has 1 Mg at 1.98 Å and 3 Cr at 2.01 Å. The shortest Cr–Cr distance is 2.97 Å, Mg–Cr 3.48 Å and Mg–Mg 3.63 Å.", "Formation energy: −2.222 eV per atom, from hcp Mg (space group P6_3/mmc), antiferromagnetic bcc Cr (space group Im-3m) and O₂ molecules.", "Magnetism: antiferromagnetic, with no net moment. Spins are opposed in 2/3 of the Cr–Cr pairs at 2.97 Å. The spins form (210) layers 0.9 Å apart, two up and two down. The moments within atomic spheres, whose radii are about 0.4 of each atom's shortest bond and so grow with it, are Cr ±2.35 μB.", "This is the lowest state found from six collinear starts. On the structure relaxed from parallel spins, rougher runs with fewer k-points give the states these energies in meV per Cr, by the share of Cr–Cr pairs that are opposed: this order (2/3 at 2.98 Å and 1/3 at 5.16 Å), −60; 2/3 at 2.98 Å and 2/3 at 5.16 Å, −56; half at 2.98 Å and half at 5.16 Å, −43; 1/3 at 2.98 Å and 2/3 at 5.16 Å, −32; parallel, 0. With each relaxed and with the full k-points, this state lies 67 meV per Cr below parallel spins. The list leaves out the state without moments, which lies at +1360.", "This order strains the crystal by up to 0.6% and shifts atoms by up to 0.02 Å, which is averaged out in the structure above.", "Band gap (PBE): 1.78 eV, direct. That is in the zone of the magnetic cell, which is twice as large as the crystal's primitive cell and folds its bands."]}, "run_times": {"this_calculation": ["The learned potential PET-OMat, first guess at the structure, which DFT may not use (14 atoms): 10 s on 4 vCPUs (Intel Xeon).", "VASP, PBE single point, 7 runs (14 atoms): from 13 s (3×3×3 k-mesh, light settings) to 57 s (5×5×5 k-mesh, spin-polarised) on 16 vCPUs, summing to 4.4 min.", "VASP, PBE single point, 4 runs (28 atoms, spin-polarised): from 2.3 min to 3.3 min (both of those: 32 k-points, light settings) on 32 vCPUs (AMD EPYC), summing to 11 min.", "The learned potential PET-OMat, finite-difference Hessian to precondition DFT's relaxation, 3 runs: from 7 s (14 atoms) to 9 s (28 atoms) on 4 vCPUs (Intel Xeon), summing to 24 s.", "VASP, PBE relaxation (14 atoms, 3×3×3 k-mesh, spin-polarised, 2 steps): 65 s on 16 vCPUs (AMD EPYC).", "VASP, PBE relaxation, 2 runs (28 atoms, 3×3×3 k-mesh, spin-polarised, 3 steps): 3.4 to 4.4 min each on 32 vCPUs (AMD EPYC).", "VASP, PBE single point with band energies (28 atoms, 64 k-points, bands at 106 k-points, spin-polarised): 27 min on 32 vCPUs (AMD EPYC).", "Together these used 26 vCPU-hours."]}}